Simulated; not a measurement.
{"formula": "Zn2Fe3RhO8", "space_group": "R-3m", "property": "dielectric response", "method": {"name": "r²SCAN+U (U = 2.5 eV on Fe) finite displacements for the vibrations and the Born charges, by forces and Berry phases, and HSE06 perturbation theory for the electronic permittivity, at 0 K, in its magnetic order", "program": "dft", "known_error": "In our tests of this method on magnetic insulators in which HSE06 gave a value, most of them with a U, the electronic permittivity was typically 5% from the measured one (12 crystals, whose mean errors reached 10%), and the static one typically 7% (15, many measured at room temperature, whose mean errors reached 21%)."}, "notes": ["Perturbation theory here doesn't take r²SCAN with spin, so the electronic permittivity is HSE06's, on the same structure.", "The indices and the reflectance, at normal incidence, hold well below the gap and above the vibrations, and the polarisability is by Clausius and Mossotti's relation. A single permittivity is a mean over directions, and the single index and the reflectance follow from the mean electronic permittivity. The principal indices are listed lowest first, and the birefringence is their spread.", "Tensors have x along a and y in the plane of a and b, and a Born tensor is that of the atom at its site's listed position, with a row for each direction of the field. An element's sites are numbered in the structure's order.", "The listed frequencies are harmonic, at Γ and transverse, with each degenerate set given once. Stability away from Γ wasn't calculated.", "The remaining notes are on the crystal's structure and ground state.", "In our tests on oxides, the gap in r²SCAN with a U missed measured ones by 0.5 eV on average, and was about as often too wide as too narrow.", "r²SCAN+U can choose the wrong magnetic order, or give one to a crystal that really has none."], "caution": "Some of these results are doubtful; see the notes after them.", "values": {"static_permittivity": 14.4, "electronic_permittivity": 5.01, "ionic_permittivity": 9.35, "refractive_index": 2.24, "principal_refractive_indices": [2.202, 2.202, 2.307], "birefringence": 0.105, "reflectance_below_the_gap": 0.146, "electronic_polarisability_Å3_per_formula_unit": 20.7, "static_permittivity_tensor": [[14.0, 0, 0], [0, 14.0, 0], [0, 0, 15.0]], "electronic_permittivity_tensor": [[4.85, 0, 0], [0, 4.85, 0], [0, 0, 5.32]], "born_charges_e": [{"site": "Zn", "mean": 2.38, "tensor": [[2.47, 0, 0], [0, 2.47, 0], [0, 0, 2.22]]}, {"site": "Fe", "mean": 3.63, "tensor": [[2.54, 0, 0], [0, 4.72, -0.99], [0, -1.14, 3.64]]}, {"site": "Rh", "mean": 1.56, "tensor": [[1.36, 0, 0], [0, 1.36, 0], [0, 0, 1.98]]}, {"site": "O1", "mean": -2.25, "tensor": [[-2.26, 0, 0], [0, -2.26, 0], [0, 0, -2.24]]}, {"site": "O2", "mean": -2.12, "tensor": [[-2.18, 0.11, -0.12], [0.11, -2.05, 0.07], [-0.33, 0.19, -2.14]]}], "infrared_active_frequencies_cm-1": [143, 146, 156, 209, 286, 299, 356, 380, 445, 462, 477, 535, 570, 636], "permittivity_that_each_adds": [0.08, 1.37, 0.26, 1.25, 0.34, 0.84, 2.81, 0.35, 0.43, 1.09, 0.07, 0.09, 0.38, 0.0], "other_optical_frequencies_cm-1": [130, 173, 179, 335, 340, 395, 417, 454, 504, 567, 576, 655], "highest_polar_longitudinal_frequency_cm-1": 654}, "structure": {"cell": {"a": 5.986, "c": 14.63}, "sites": [["Zn", "6c", 0, 0, 0.373], ["Fe", "9d", 0.5, 0, 0.5], ["Rh", "3a", 0, 0, 0], ["O", "6c", 0, 0, 0.2395], ["O", "18h", 0.155, 0.845, 0.0874]], "relaxed_in": "r²SCAN+U (U = 2.5 eV on Fe)", "starting_structure": "a guess, made by putting other elements into another crystal's structure, and relaxing or resizing it with learned potentials"}, "ground_state": {"method": "r²SCAN+U", "program": "dft", "energy_above_hull_meV_per_atom": 0, "magnetic_order": "antiferromagnetic"}, "notes_on_the_results": {"notes": ["Of the 9.35 that the ions add to the mean permittivity, 2.81 comes from the vibration at 356 cm⁻¹ (kinetic energy 78% O and 22% Fe), 1.37 from that at 146 cm⁻¹ (41% Zn, 38% Rh and 18% O) and 1.25 from that at 209 cm⁻¹ (45% Fe, 35% Rh and 14% Zn). The polar vibrations' mean frequency, weighted by what each adds and taken over inverse squares, is 249 cm⁻¹.", "The lowest optical vibration's kinetic energy is 93% Fe, and the highest one's 100% O.", "Where the gap without exact exchange is narrow or closed, as it is here, HSE06's electronic permittivity can be far off.", "The structure's symmetry forbids piezoelectricity.", "For comparison, the crystal was relaxed again and calculated wholly in PBEsol, with a U of 3.5 eV on Fe. Its volume there is 0.6% smaller. Its gap on the k-mesh is then 0.81 eV. That gives a mean electronic permittivity of 7.38 and a static one of 20.3, with the lowest vibration at 119 cm⁻¹. That relaxation, and any run in PBEsol with phonons or Berry phases, count in this record's times, but not in its values."]}, "run_times": {"this_property": ["r²SCAN+U finite-difference Γ-point phonons with their ground state (28 atoms, 108 k-points, spin-polarised): 13 min on 16 vCPUs (AMD EPYC).", "r²SCAN+U single point with Berry-phase polarisation, 12 runs (28 atoms, 7×7×7 k-mesh, spin-polarised): 30 s to 3.0 min each on 16 vCPUs, summing to 22 min.", "HSE06 single point (28 atoms, 32 k-points, spin-polarised): 1.7 min on 16 vCPUs (AMD EPYC).", "HSE06 DFPT permittivity and Born charges with their ground state (28 atoms, 32 k-points, further k-points of its own for the field's response, spin-polarised): 11 min on 32 vCPUs (AMD EPYC).", "PBEsol+U single point (28 atoms, 32 k-points, spin-polarised): 21 s on 4 vCPUs (AMD EPYC).", "PBEsol+U single point, 2 runs (28 atoms, spin-polarised): 15 s (200 k-points) and 18 s (196 k-points) on 16 vCPUs (AMD EPYC).", "PBEsol+U relaxation (28 atoms, 64 k-points, spin-polarised, 5 steps): 15 s on 16 vCPUs (AMD EPYC).", "PBEsol+U single point with band energies, 2 runs (28 atoms, 196 k-points, spin-polarised): 19 s (bands at 14 k-points) and 23 s (bands at 49 k-points) on 16 vCPUs (AMD EPYC).", "PBEsol+U DFPT Γ-point phonons, permittivity and Born charges with their ground state (28 atoms, 108 k-points, further k-points of its own for the field's response, spin-polarised): 4.6 min on 16 vCPUs (AMD EPYC).", "Together these used 18 vCPU-hours."]}}